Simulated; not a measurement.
{"formula": "HgSbF6", "space_group": "P4_2/mcm", "property": "refractive index and optical absorption", "method": {"name": "r²SCAN by independent particles, moved to HSE06's gap, without excitons, local fields, phonons or spin–orbit coupling", "program": "dft", "known_error": "We have no test on magnets, and in our tests on 54 other crystals with direct gaps over 1.2 eV, it missed the refractive index measured below the gap by 3% on average."}, "notes": ["Spin–orbit coupling, which is left out, may change the gap and this spectrum.", "The onsets share the error of HSE06's gap. We have no test on such magnets, and in our tests on 44 magnetic insulators of 3d metals HSE06 missed the measured gap by 0.7 eV on average.", "The remaining notes are on the crystal's structure and ground state.", "r²SCAN can choose the wrong magnetic order, or give one to a crystal that really has none."], "caution": "Some of these results are doubtful; see the notes after them.", "values": {"refractive_index_at_long_wavelengths": 1.98, "electronic_permittivity": 3.92, "refractive_index_at_589_nm": 0.7, "refractive_index_at_589_nm_by_polarisation": {"across c": 0.94, "along c": 0.23}, "birefringence_at_long_wavelengths": 0.3, "birefringence_at_589_nm": 0.816, "abbe_number": null, "onset_of_direct_absorption_at_1_per_μm_eV": 1.53, "onset_above_band_gap_eV": 0.42, "onset_of_direct_absorption_at_10_per_μm_eV": 1.57, "direct_absorption_at_589_nm_per_μm": 13, "efficiency_of_an_ideal_solar_cell_0.5_μm_thick_by_direct_absorption_percent": 15.9}, "structure": {"cell": {"a": 5.178, "c": 9.677}, "sites": [["Hg", "2b", 0, 0, 0.25], ["Sb", "2c", 0.5, 0.5, 0], ["F", "4i", 0.2396, 0.2396, 0], ["F", "8o", 0.3156, 0.3156, 0.3619]], "relaxed_in": "r²SCAN", "starting_structure": "a calculated one, made by putting other elements into a structure from the Materials Project or the Crystallography Open Database and relaxing it with the learned potential PET-OMat"}, "ground_state": {"method": "r²SCAN", "program": "dft", "energy_above_hull_meV_per_atom": 87, "magnetic_order": "antiferromagnetic"}, "notes_on_the_results": {"notes": ["Every transition is moved up by 0.77 eV, which makes the least direct gap 1.45 eV, as in HSE06. The band gap in HSE06 is 1.11 eV, and without phonons nothing is absorbed between the two.", "The transition across r²SCAN's least direct gap is forbidden or nearly so: its Kane energy 2|p|²/m is under 0.01 eV. The first transition at that point whose mean Kane energy is 1 eV or more lies 2.68 eV higher.", "The polarisations' onsets lie close together: their spread, from where one reaches 1 per μm to where all do, is 0.06 eV.", "Up to 8 eV, the mean ε₂, smoothed by 0.1 eV, has peaks of 10 at 1.7 eV, 2.5 at 4.0 eV, 0.65 at 5.9 eV and 2.3 at 7.9 eV.", "Light of 589 nm lies above the direct gap, so the index there is the real part of a complex one, which we haven't tested and which can change fast with the wavelength. The mean index rises by 0.5005 from 656 to 486 nm, for an Abbe number of -0.6, which doesn't count, since the crystal absorbs at or near those wavelengths.", "The mean indices, the absorption, its onsets and the efficiency are from n and k averaged over the three principal polarisations, whose permittivities are the eigenvalues of the complex tensor. The electronic permittivity is the mean of those eigenvalues in the static limit, and so needn't be the mean index squared. At 589 nm the three polarisations have indices of 0.23, 0.82 and 1.05, and coefficients 4πk/λ of 27, 6.7 and 5.8 per μm. The calculated state has less symmetry than the space group, so the principal polarisations aren't those that the space group singles out, and this spectrum is that of one domain. A figure across c is from ε averaged over that plane. Where the polarisations differ much, a real film or powder can be far from their mean, depending on its grains' size and orientation. For the first polarisation, ε₁ is negative, and a flat face would reflect 70% of the light, so the coefficient says how fast light dies away inside the crystal, and not how much of a beam is absorbed. Strong transitions at lower photon energies push at least one polarisation's ε₁ near or below zero there. Local fields and those transitions' lifetimes would move and weaken that resonance, so the values at this wavelength are only rough.", "Sunlight (AM1.5G) offers 44.1 mA/cm² above the band gap of 1.11 eV, of which a film 500 nm thick on a mirror, with no reflection at its front, absorbs 21.7 by direct transitions. With only the radiative loss of a perfect absorber with that gap, a film's efficiency would be 15.9%. With so indirect a gap a real film also absorbs with a phonon's help, as silicon does, and could be far more efficient. That is as uncertain as the absorption near the edge.", "The shift exceeds the gap that it corrects, so the strength of the absorption near the edge is uncertain. Where that absorption is strong, the index is uncertain too, even at long wavelengths. In a magnet one shift for all transitions is crude, and those within an ion's own shell, which colour many such crystals, are missing. Its magnetic order, with its orbitals, has less symmetry than the given structure, and so adds to any difference between polarisations. Domains, or warmth, would average that part out. If p, d or f levels of Hg and Sb form a band edge, spin–orbit coupling mixes them, which can brighten a weak or forbidden transition, though not one that parity forbids.", "The order of its spins splits polarisations that the given structure makes alike, so the spread of the onsets is unsure, and the birefringence may owe something to that order.", "The remaining notes are on the crystal's structure and ground state.", "In its magnetic order, a distortion strains the crystal by up to 0.3%, which is averaged out in the structure that is given.", "In r²SCAN, a gap as narrow as this crystal's is often half the real one, or less."]}, "run_times": {"this_property": ["HSE06 single point with band energies (32 atoms, 16 k-points, bands at 5 k-points, spin-polarised): 62 s on 32 vCPUs (Intel Xeon).", "r²SCAN single point with independent-particle optics (32 atoms, 72 k-points, 260 bands, k·p interpolation between the k-points, spin-polarised): 81 s on 16 vCPUs (AMD EPYC).", "r²SCAN single point with independent-particle optics (32 atoms, 72 k-points, 1 k-point for the optics, 43 empty bands, spin-polarised): 60 s on 16 vCPUs (Intel Xeon).", "Together these used 71 vCPU-minutes."]}}